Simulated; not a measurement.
{"formula": "LuMoO4Cl", "space_group": "P-1", "property": "orbital make-up of the electronic states", "method": {"name": "r²SCAN, with Löwdin's projections of the states", "program": "our DFT code", "known_error": "In our tests on 61 crystals, our DFT code and VASP agreed within 0.05 eV on a centre and 1 point on a share nine times in ten, but another choice of orbitals often changes a share by 10 to 60% of itself, and typically moves a centre by 0.1 eV, or by 0.3 for an early metal's d and 0.7 for a metal's p."}, "notes": ["Our DFT code projects the states on free atoms' orbitals, made orthogonal by Löwdin's method, and our own script averages over energy, so counts and shares are approximate.", "A shell's centre is the mean energy of the middle 80% of its filled states, over all its element's atoms, and its marks are the means around their 10% and 90% points. Its count includes its share of the bonds, so a formally empty shell has one too.", "What a shell has below the lowest energy that is counted, as in the 2s bands of N, O and F, is left out, so its count can be short.", "Energies are from the valence-band top, and states are counted down to −12 eV. A shell may have gaps between its marks, so its centre is a mean and needn't be a level. Weight in a distant band can pull a mark far out, and the centre too.", "The shares of the highest filled and the lowest empty state are means over any states that are degenerate with them. Those within 0.3 eV can differ, since a flatter band nearby can outweigh that state.", "The rest of the states lies in shells that aren't named, such as most elements' outer s, or in no orbital, as between the atoms. Most metals' empty p shells aren't projected on, so their neighbours' counts and shares take in part of that weight.", "The d shell of Lu is wide enough to take in part of the neighbours' states, so its weight in the filled states can be too high.", "r²SCAN puts Lu's filled 4f levels too high, so their centre is too shallow.", "These states are calculated without spin–orbit coupling, which would split Lu 4f.", "The remaining notes are on the crystal's structure and ground state.", "In a wide-gap oxide of Ti, V, Nb, Ta, Mo or W, the gap in r²SCAN is typically 0 to 15% below the measured edge of absorption, by our tests."], "structure": {"cell": {"a": 5.879, "b": 6.468, "c": 6.848, "alpha": 73.78, "beta": 77.56, "gamma": 70.9}, "sites": [["Lu", "2i", 0.2414, 0.2, 0.3693], ["Mo", "2i", 0.3799, 0.3554, 0.7667], ["O", "2i", 0.0941, 0.5207, 0.6954], ["O", "2i", 0.3537, 0.2483, 0.0318], ["O", "2i", 0.4206, 0.4774, 0.3011], ["O", "2i", 0.4789, 0.1325, 0.6281], ["Cl", "2i", 0.007, 0.0282, 0.7297]], "relaxed_in": "r²SCAN", "starting_structure": "a calculated one from the Materials Project"}, "values": {"filled_shells": {"Lu 5d": {"electrons_per_atom": 1.1, "centre_eV": -3.11, "lower_mark_eV": -5.0, "upper_mark_eV": -1.1}, "Lu 4f": {"electrons_per_atom": 14.0, "centre_eV": -2.42, "lower_mark_eV": -2.7, "upper_mark_eV": -2.0}, "Mo 4d": {"electrons_per_atom": 3.4, "centre_eV": -4.54, "lower_mark_eV": -5.3, "upper_mark_eV": -3.1}, "O 2p": {"electrons_per_atom": 4.7, "centre_eV": -2.85, "lower_mark_eV": -5.0, "upper_mark_eV": -1.0}, "Cl 3p": {"electrons_per_atom": 5.5, "centre_eV": -1.07, "lower_mark_eV": -2.6, "upper_mark_eV": -0.3}}, "shares_within_0.3_eV_of_the_valence_band_top_percent": {"Cl 3p": 83, "O 2p": 12, "Lu 5d": 2, "Lu 4f": 1, "the rest": 1}, "shares_within_0.3_eV_of_the_conduction_band_bottom_percent": {"Mo 4d": 54, "O 2p": 28, "Lu 5d": 13, "Cl 3p": 1, "the rest": 4}, "shares_of_the_highest_filled_state_percent": {"Cl 3p": 88, "O 2p": 7, "Lu 5d": 3, "Lu 4f": 1, "the rest": 1}, "shares_of_the_lowest_empty_state_percent": {"Mo 4d": 53, "O 2p": 23, "Lu 5d": 18, "Cl 3p": 2, "the rest": 3}}, "ground_state": {"method": "r²SCAN", "program": "our DFT code", "energy_above_hull_meV_per_atom": 0, "magnetic_order": "none"}, "run_times": {"this_property": ["Our DFT code, r²SCAN single point with density of states (14 atoms, 100 k-points, 900-point k-mesh for the density of states): 52 s on 16 vCPUs (AMD EPYC)."]}}